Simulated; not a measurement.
{"property": "adsorption energy", "adsorbate": "SiMe2Cl2", "adsorbate_name": "dichlorodimethylsilane", "adsorbate_formula": "C2H6Cl2Si", "surface": "bare W(110)", "series": ["Adsorption of the methylchlorosilanes on bare W(110), changing the number of Cl", "Adsorption of SiMe2Cl2 on the close-packed faces of bare metals, changing the metal", "Adsorption of SiMe2Cl2 on the metals, nitrides and oxides that meet in selective deposition, changing the surface"], "definition": "The energy of the slab with one adsorbate, less those of the relaxed clean slab and the free adsorbate, so that a negative one means binding. It has no zero-point, thermal or spin–orbit term.", "method": "Plane-wave PAW DFT, with a dipole correction and Gaussian smearing of 0.2 eV, extrapolated to none. r²SCAN+rVV10 relaxed the slabs at a cutoff of 570 eV with a Γ-centred 3×3 mesh. rev-vdW-DF2 and vdW-DF2 each relaxed the lowest structure and its references again, with no search of its own (so a looser form may be lower in it) and with the slab scaled to its own lattice, at 510 eV (570 for vdW-DF2). The free adsorbate is in a box, at Γ with 0.01 eV of smearing, relaxed from a conformer that the learned potential OrbMol chose. The DFT code's cutoffs are the middle of a smooth edge, and its single points have its search for lower electronic states. The slab's runs have no spin.", "slab": "The slab was cut from the bulk crystal, with 4 atomic layers. The lowest 2 are held at the bulk's places. Its cell has 64 W, and one adsorbate on one side, which is 0.88 per nm².", "search": "The learned potential PET-MAD with D3 and another learned potential proposed poses from 240 starts and 48 further moves. DFT took a few steps in 11 trials, and went on to relax 5. The search was for the whole molecule, and didn't look for its reactions, whose products may lie much lower. Starts were put in contact, so a barrier may lie between the gas and a structure here.", "known_errors": "Against 16 measured energies of NH₃ and small organic molecules on Cu, Ag, Au and Pt, r²SCAN+rVV10 failed our check. It missed them by 0.22 eV on average (31% of their mean), always binding too strongly, and changes between like cases by 0.22 eV (42%). The other methods' errors in the energies were 11% in rev-vdW-DF2, 34% in vdW-DF2 and 55% in RPBE (4 cases). None of those adsorbates had Cl or Si. Against the RPA on its own structures, on Cu, Ru, Mo and TiN, r²SCAN+rVV10 bound molecules more strongly by 0.42 eV on average (44%, in 38 cases), and atoms and radicals by 0.45 eV (12%, in 17). rev-vdW-DF2 did so by 21% and 13%. In 70 random cases, two searches that were at least as thorough as this one differed by over 0.05 eV in five (by up to 1.2 eV, or about 50%), and in a sixth only one of them found a minimum with the molecule whole. So a lower structure is missed in a few per cent or more. In 25 cases, 1.3 to 2 times the area moved the energy by 0.02 eV on average (1%), and 0.19 at most. On ten metallic faces two more held layers moved CO's and O's energies by 0.06 eV on average (2%), and by 0.13 at most.", "adsorption_energy_eV": {"r²SCAN+rVV10": -0.84, "rev-vdW-DF2": -0.7, "vdW-DF2": -0.42}, "agreement": "The 3 functionals agree on the sign. They span 0.42 eV, or 50% of r²SCAN+rVV10's value.", "lower_product_from_another_start": {"about": "So in r²SCAN+rVV10 the whole adsorbate is at best metastable. The barrier to this wasn't calculated and may be high, and other products may lie lower.", "binding": "It is split into C2H6Si (bonded to the surface's W) and 2 × Cl (bonded to the surface's W). Within the adsorbate 2 Si–Cl bonds opened.", "energy_from_the_same_zero_eV": {"r²SCAN+rVV10": -3.28, "rev-vdW-DF2": -2.92, "vdW-DF2": -1.98}}, "log10_of_the_desorption_rate_per_s": {"about": "Only an estimate, which takes the binding energy for the barrier. Its prefactor of 1e16 per second is assumed, and could be off by two or three powers of ten. Each 0.1 eV of error in the energy is about another, and r²SCAN+rVV10 mostly binds too strongly, so the true rate is probably higher, and may lie outside the range. A reaction may come first.", "150 °C": {"r²SCAN+rVV10": 6, "range_over_the_functionals": [6, 11]}, "300 °C": {"r²SCAN+rVV10": 9, "range_over_the_functionals": [9, 12]}}, "in_r²SCAN+rVV10": {"geometry": {"about": "A bond here is a distance within 0.4 Å of the sum of two covalent radii, or 0.3 Å with H.", "binding": "2 of its Cl are each bonded to 1 W of the surface.", "bonds_to_the_surface": {"adsorbate Cl (which had bonds to 1 Si) to surface W": {"ang": [2.73, 2.73], "bond_index_ICOBI": [0.2, 0.2]}}, "height_of_its_lowest_Cl_over_the_outermost_W_ang": 2.78, "its_most_changed_bonds_free_and_adsorbed_ang": {"Si–Cl": [[2.058, 2.091], [2.059, 2.091]], "Si–C": [[1.847, 1.836], [1.848, 1.846]]}, "largest_move_in_the_slab_but_for_H_ang": {"W": 0.06}, "shortest_distance_to_its_periodic_images_ang": 7.2}, "parts_of_the_energy_eV": {"straining_the_slab": 0.08, "straining_the_adsorbate": 0.03, "joining_the_two_in_those_shapes": -0.95}, "rVV10's_term_within_the_whole_eV": -0.51, "bader_charges_e": {"net_on_the_adsorbate's_atoms": -0.06, "at_its_closest_bonds_before_and_after": {"adsorbate Cl (which had bonds to 1 Si)": [-0.79, -0.8], "surface W": [-0.06, 0.07]}}, "dipole_of_the_free_adsorbate_debye": 2.35, "work_function_clean_and_covered_eV": [4.99, 3.48], "d_band_centre_of_the_clean_site_from_the_fermi_level_eV": {"W": 0.0}, "other_relaxed_structures": [{"binding": "2 of its Cl are each bonded to 1 W of the surface.", "closest_bonds": ["adsorbate Cl (which had bonds to 1 Si) to surface W, 2.75 Å", "adsorbate Cl (which had bonds to 1 Si) to surface W, 2.77 Å"], "energy_from_the_same_zero_eV": -0.8}], "structure": {"about": "In Å, from the slab's nearest atom, with z along the outward normal.", "cell_ang": [[10.951, 0.0, 0.0], [-3.65, 10.325, 0.0], [0.0, 0.0, 28.0]], "adsorbate": ["Si -1.40 -0.95 3.71", "C -0.78 -1.39 5.39", "H -0.52 -0.49 5.95", "H -1.55 -1.93 5.95", "H 0.11 -2.02 5.33", "C -2.89 0.11 3.68", "H -3.72 -0.39 4.19", "H -3.23 0.34 2.66", "H -2.69 1.06 4.18", "Cl -1.76 -2.76 2.72", "Cl 0.19 -0.01 2.72"], "nearest_atoms_of_the_slab": ["W 0.00 0.00 0.00", "W -1.83 -2.59 0.00", "W -2.75 0.00 -0.09", "W -3.65 2.58 -0.06", "W -5.47 0.00 -0.06", "W 2.76 0.00 -0.08", "W -0.91 -5.19 -0.07", "W 0.93 -2.60 -0.09", "W -4.58 -2.59 -0.07", "W -0.91 2.59 -0.07"]}}, "as_the_other_functionals_relaxed_it": {"rev-vdW-DF2": {"lattice_longer_by_percent": 0.3, "bond_from_its_Cl_to_W_ang": 2.74}, "vdW-DF2": {"lattice_longer_by_percent": 2.7, "binding": "No atom of it is within bonding distance of the surface, and it has no ordinary hydrogen bond.", "distance_from_its_Cl_to_W_ang": 3.48}}, "orbital_levels_from_the_vacuum_eV": {"about": "An empty level within 1.2 eV of the vacuum is left out.", "r²SCAN+rVV10": {"free_adsorbate": {"highest_filled": -7.6}}}, "runs_below": "They are those on the slab with its adsorbate, and any that ran out of memory. The references' had like inputs, and are left out with their warnings. The first steps were stopped after six on purpose, which the DFT code can call a failure.", "run_times": ["relaxations with a learned potential, and not DFT (75 atoms): 41 s on one shared H100.", "search for poses with the learned potential PET-MAD-S 1.6.0 and D3 (75 atoms): 465 s on 16 vCPUs (AMD EPYC).", "r²SCAN+rVV10 first steps from several poses in the DFT code, 4 runs (75 atoms): 335 to 3,407 s each on 8 vCPUs (AMD EPYC, Intel Xeon).", "r²SCAN+rVV10 relaxation, 3 runs (75 atoms): 166 to 1,417 s each on 8 vCPUs (AMD EPYC, Intel Xeon).", "run in the DFT code that needed more memory, 2 runs: 329 to 386 s each on 8 vCPUs (AMD EPYC).", "r²SCAN+rVV10 single point (75 atoms): 254 s on 16 vCPUs (AMD EPYC).", "r²SCAN+rVV10 single point, 2 runs (75 atoms): 365 to 516 s each on 8 vCPUs (AMD EPYC).", "rev-vdW-DF2 relaxation, 2 runs (75 atoms): 456 to 1,029 s each on 8 vCPUs (AMD EPYC, Intel Xeon).", "rev-vdW-DF2 single point, 2 runs (75 atoms): 88 to 96 s each on 8 vCPUs (AMD EPYC).", "vdW-DF2 relaxation, 2 runs (75 atoms): 2,513 to 3,395 s each on 8 vCPUs (AMD EPYC, Intel Xeon).", "vdW-DF2 single point, 2 runs (75 atoms): 64 to 98 s each on 16 vCPUs (AMD EPYC, Intel Xeon)."]}